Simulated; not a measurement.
{"formula": "FeAs4", "space_group": "C222_1", "property": "point defect", "of": {"defect": "O on As's site", "site": ["As", "8c", 0.2189, 0.4772, 0.7022]}, "method": {"name": "DD-RSH-CAM supercell at one k-point, with the atoms held where r²SCAN left them after a search in PBEsol, and corrected for its size", "program": "VASP 6.6.1, with our DFT code for the band gap and the permittivities, and pydefect 0.10.1 for the correction", "known_error": "Seventeen donors' levels were 0.19 eV from measured ones on average, but the six deeper than 0.1 eV were 0.4 off and the worst 1.7."}, "notes": ["Charges from +1 to −1 were calculated, in a supercell of 60 atoms whose images lie 11.0 Å apart. There, at one mean-value k-point, away from Γ, VASP relaxed eleven defect structures with PBEsol, and then, with r²SCAN, the best at each charge that the defect held. A relaxation stops, often at its first step in the second functional, once it is predicted to gain under 4 meV more in the first or 8 meV in the second, and that gain is counted. One that runs out of steps may have up to 50 meV left. The size correction (after Kumagai and Oba) uses a static permittivity of 28 to 33 by axis. Of two sites it is on the one that is lowest at a charge of +1, by 0.92 eV in PBEsol. Its other charges were started only there, and on another site its levels may differ.", "The remaining notes are on the crystal's structure and ground state.", "r²SCAN puts the magnetic metals Cr, Fe and Co too low in energy beside many of their compounds, so one that has been made can seem unstable, most of all where that element is among its competing phases."], "caution": "Some of these results are doubtful; see the notes after them.", "structure": {"cell": {"a": 5.389, "b": 10.97, "c": 5.931}, "sites": [["Fe", "4b", 0, 0.1787, 0.25], ["As", "8c", 0.1815, 0.1881, 0.6242], ["As", "8c", 0.2189, 0.4772, 0.7022]], "relaxed_in": "r²SCAN", "starting_structure": "a calculated one from the Alexandria database"}, "values": {"host_band_gap_eV": 1.1, "stable_charges": null, "transition_levels": null}, "ground_state": {"method": "r²SCAN", "program": "our DFT code", "energy_above_hull_meV_per_atom": 30, "magnetic_order": "none"}, "notes_on_the_results": {"notes": ["VASP then ran DD-RSH-CAM on two of the defect's structures and on the perfect cell, with the atoms held. Those are the states that were stable in r²SCAN or might become so, and the hybrid hasn't tested any other charge. The valence-band top is the perfect cell's highest level, moved by r²SCAN's step from its k-point to the true top, and the gap of 1.1 eV is DD-RSH-CAM's by our DFT code. DD-RSH-CAM's share of exact exchange falls from 100% at short range to 4% at long range, which is the inverse of the crystal's electronic permittivity, and is half way between at 0.4 Å. Where a band edge is made of d levels whose shell isn't full, DD-RSH-CAM's gap can be far too wide: by 1 to 3 eV in the monoxides from MnO to NiO (Liu et al., 2020, J. Phys.: Condens. Matter 32, 015502). In our tests it is 0.7 eV too wide in TiO₂, whose shell is empty, and in LiCoO₂, whose cobalt has no moment, it is 6.5 eV where HSE06 gives 4.2.", "The defect seems to be neutral at every Fermi level, with no level found in the gap. No positive state was found to be stable in the gap. No negative state was found to be stable in the gap.", "Counting from the valence-band top, the study from r²SCAN's energies, in HSE06's gap of 1.5 eV, has (0/−1) shallow, about 0.016 eV from the valence-band top by a hydrogen-like model. Not all of that study's levels are settled.", "At a charge of 0, with one unpaired electron and 75% of the atoms' spin on two Fe, it has 2 As at 1.78 to 2.62 Å and 1 Fe at 2.03 Å, where As had 1 Fe at 2.30 Å and 3 As at 2.43 to 2.59 Å (of which 1 As is now 3.26 Å away), and lies 0.6 Å off the site.", "At a charge of 0, DD-RSH-CAM leaves a force of 1.5 eV/Å, net of any in the perfect cell, on an atom, so that state might gain up to some tenths of an eV by relaxing.", "At a charge of 0 the host's own atoms have taken moments in the hybrid, which the runs without spin lack. That can make it far too stable, so these levels and energies can't be trusted.", "In our runs such a defect very seldom keeps an odd electron at every Fermi level, so another stable charge and its level may well have been missed. Only the nearest neighbours are listed, so longer bonds may be left out.", "The study in r²SCAN has this doubt. By a count of its electrons it could be a donor, but no run at a positive charge gave a state that is counted. r²SCAN's valence band lies above HSE06's, and may cover a donor level. So any level near that band may be wrong, and a positive charge may be stable.", "The remaining notes are on the crystal's structure and ground state.", "Another structure of this formula, one built by analogy with a form of FeP₄, in space group C2/c, lies 13 meV per atom below the crystal.", "At its size, the gap in r²SCAN is typically 20 to 40% too narrow, by our tests, and can be under half the real one."]}, "run_times": {"this_property": ["Our DFT code, r²SCAN DFPT permittivity and Born charges with their ground state (10 atoms, 240 k-points, further k-points of its own for the field's response): 88 s on 16 vCPUs (Intel Xeon).", "Our DFT code, RPA@r²SCAN dielectric matrix at one q-point with its ground state (10 atoms, 4 k-points, 731 empty bands, 150 eV screening cutoff): 20 s on 16 vCPUs (Intel Xeon).", "Our DFT code, DD-RSH-CAM single point (10 atoms, 90 k-points): 2.1 min on 16 vCPUs (Intel Xeon).", "Our DFT code, DD-RSH-CAM's screened stand-in single point with band energies (10 atoms, 90 k-points, bands at 10 k-points): 5.3 min on 16 vCPUs (Intel Xeon).", "Our DFT code, r²SCAN single point (10 atoms, 72 k-points): 19 s on 4 vCPUs (Intel Xeon).", "Our DFT code, HSE06 single point with band energies (10 atoms, 90 k-points, bands at 10 k-points): 3.8 min on 16 vCPUs (Intel Xeon).", "Our DFT code, r²SCAN single point with band energies (10 atoms, 135 k-points, bands at 4 k-points): 19 s on 4 vCPUs (Intel Xeon).", "Our DFT code, r²SCAN DFPT Γ-point phonons, permittivity and Born charges with their ground state (10 atoms, 240 k-points, further k-points of its own for the field's response): 72 s on 16 vCPUs (Intel Xeon).", "pydefect, finite-size charge corrections, 11 runs: 2 to 3 s each on 4 vCPUs (AMD EPYC), summing to 27 s.", "Its runs, timed or not, include those on the perfect crystal, and the semilocal search for the defect's structures."]}}